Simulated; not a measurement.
{"reaction": "GaCl2(NMe2) → GaCl(NMe2) + Cl", "what": "Loss of Cl from dichloro(dimethylamido)gallium as a radical, in the gas", "ligands": {"NMe2": "dimethylamido"}, "about": "Each species is calculated as one uncharged molecule in vacuum, in its lowest form found, whatever its form in a real solid, liquid or vapour. Molecules are chosen to fill series, and some have never been made.", "series": ["Loss of Cl from MCl2(NMe2) as a radical, in the gas", "Loss of X from Ga(NMe2)X2 as a radical, in the gas", "Loss of Cl from GaCl2Z as a radical, in the gas", "Loss of Cl from GaClₙ(NMe2)₃₋ₙ as a radical, in the gas"], "method": {"program": "The DFT code, in Gaussian basis sets, with all electrons and scalar relativity (X2C).", "structures": "Shapes, conformers and spins were searched with the learned potential OrbMol-v2. The lowest few of each spin were then relaxed in PBE0-D3(BJ), which also gave the harmonic vibrations. That used x2c-TZVPPall on C and H, and the energies' basis on other atoms.", "energies": "Single points on those structures, each with a search for lower electronic states, in x2c-TZVPPall (quadruple zeta from K on) with added diffuse functions, and with no counterpoise correction. Open shells are unrestricted, and so is a singlet where that lowers it. Each species has the spin that is lowest in ωB97M-V, which is the main method. ωB97M(2) is a double hybrid.", "CCSD(T)": "On restricted Hartree–Fock orbitals, in x2c-TZVPPall, plus MP2's change on going to x2c-QZVPPall with added diffuse functions. Hf to Hg instead have cc-pwCVTZ-PP and cc-pwCVQZ-PP, with core potentials. The valence is correlated, with any shells just under it, and the rest is frozen. It isn't extrapolated to a complete basis.", "thermal_terms": "An ideal gas at 1 bar, of rigid rotors with PBE0-D3(BJ)'s unscaled harmonic vibrations. The entropy of modes under about 100 cm⁻¹ is damped by Grimme's formula. Only one conformer counts, so entropies and free energies of floppy molecules are rough. All the methods share these terms, and the spin–orbit shift.", "charges_and_bond_orders": "Intrinsic charges and spin populations come from the DFT code's own form of intrinsic atomic orbitals, and bond orders are Wiberg–Mayer indices in similar orbitals.", "spin_orbit_coupling": "Only degenerate radicals' first-order lowering is counted, from their PBE0 orbitals, or for a free atom from the DFT code's built-in PBE atom."}, "check_against_measurements": "This reaction counts as unchecked, as the check had too few cases like it. On 36 measured main-group bond enthalpies (nearly all to H, halogens or alkyls, and none of them to Ga or In), ωB97M-V is off by a mean of 10 kJ/mol (3.1%), and passes the marks that were set beforehand.", "check_of_the_search": "Of 139 random reactions that were searched again, with 2.5 times the effort and other random starts, 0 of 263 species and 2 of 32 saddles came out over 4 kJ/mol lower. The largest fall in a barrier was 41 kJ/mol (13%). The reaction enthalpies moved by a mean of 0.1 kJ/mol (0.04%). That leaves out 1 whose repeat hadn't ended.", "products_less_reactants": {"enthalpy_at_298_K_kJ_per_mol": {"ωB97M-V": 424.7, "PBE0-D3(BJ)": 418.4, "r²SCAN-D4": 417.8, "ωB97M(2)": 425.3, "CCSD(T)": 423.9}, "agreement": "The 5 values agree on its sign. They span 7 kJ/mol, or 2% of ωB97M-V's.", "its_parts_kJ_per_mol": {"ωB97M-V electronic energy": 432.0, "spin–orbit shift": -3.7, "PBE0-D3(BJ) zero-point energy": -6.0, "heating to 298 K": 2.4}, "PBE0-D3(BJ)_entropy_at_298_K_J_per_mol_K": 143, "ωB97M-V_Gibbs_energy_at_1_bar_kJ_per_mol": {"298 K": 382, "500 K": 353, "700 K": 324}, "D3(BJ)_dispersion's_part_of_PBE0's_value_kJ_per_mol": 5.3}, "the_broken_bond_in_PBE0-D3(BJ)": {"ligand": "Cl", "distances_Å": {"Ga–Cl": 2.119}, "bond_order": 0.97, "relaxed_force_constant_N_per_m": 252, "ligand's_intrinsic_charge_e": -0.31, "ligand's_Bader_charge_e": -0.58, "electronic_energy_to_part_the_unrelaxed_fragments_kJ_per_mol": 428, "their_relaxation_afterwards_kJ_per_mol": {"the rest": -4, "the ligand": 0}}, "ceilings_on_the_rate": {"method": "A rough ceiling, as no path was searched: the equilibrium constant, times the rate at which the two products would rejoin if every collision of hard spheres 5 Å across did so, and at most kT/h. A barrier to rejoining, a change of spin or the need to line up makes the real rate lower, perhaps by powers of ten. It's the forward rate alone, in the high-pressure limit, so a small molecule at a reactor's pressure can be far slower, and a surface far faster. The rates aren't checked against measurements, and an error of 10 kJ/mol changes one 8-fold at 300 °C. The methods share their entropies, whose error can be tenfold too, and isn't in the spread.", "200 °C": {"log10_of_the_rate_per_s": {"ωB97M-V": -29.5, "PBE0-D3(BJ)": -28.8, "r²SCAN-D4": -28.8, "ωB97M(2)": -29.6, "CCSD(T)": -29.4}, "spread_across_methods_in_powers_of_ten": 0.8, "in_ωB97M-V": {"set_by": "the products' parting", "ΔH_kJ_per_mol": 425, "log10_of_the_prefactor_of_exp(−ΔH/RT)_per_s": 17.4}}, "300 °C": {"log10_of_the_rate_per_s": {"ωB97M-V": -21.4, "PBE0-D3(BJ)": -20.8, "r²SCAN-D4": -20.7, "ωB97M(2)": -21.4, "CCSD(T)": -21.3}, "spread_across_methods_in_powers_of_ten": 0.7, "in_ωB97M-V": {"set_by": "the products' parting", "ΔH_kJ_per_mol": 425, "log10_of_the_prefactor_of_exp(−ΔH/RT)_per_s": 17.3}}, "400 °C": {"log10_of_the_rate_per_s": {"ωB97M-V": -15.6, "PBE0-D3(BJ)": -15.2, "r²SCAN-D4": -15.1, "ωB97M(2)": -15.7, "CCSD(T)": -15.6}, "spread_across_methods_in_powers_of_ten": 0.6, "in_ωB97M-V": {"set_by": "the products' parting", "ΔH_kJ_per_mol": 425, "log10_of_the_prefactor_of_exp(−ΔH/RT)_per_s": 17.3}}}, "species": [{"species": "GaCl2(NMe2)", "name": "dichloro(dimethylamido)gallium", "formula": "C2H6Cl2GaN", "spin": "singlet", "starts_relaxed": {"by the learned potential": 24, "by DFT, until clearly higher": 1}, "in_PBE0-D3(BJ)": {"bonds_to_the_centre": [{"ligand": "Cl", "count": 2, "distances_Å": {"Ga–Cl": 2.119}, "bond_order": 0.97, "relaxed_force_constant_N_per_m": 252, "ligand's_intrinsic_charge_e": -0.31}, {"ligand": "NMe2", "count": 1, "distances_Å": {"Ga–N": 1.785}, "bond_order": 0.99, "relaxed_force_constant_N_per_m": 417, "ligand's_intrinsic_charge_e": -0.25}], "angles_degrees": {"Cl–Ga–Cl": [119], "Cl–Ga–N": [121]}, "centre's_charge_e": {"intrinsic": 0.86, "Bader": 1.62}, "dipole_moment_D": 2.67, "highest_filled_level_eV": -6.91, "orbital_gap_eV": 5.74, "zero_point_energy_kJ_per_mol": 222.9, "entropy_at_298_K_J_per_mol_K": 392, "strongest_harmonic_infrared_bands_[cm⁻¹,km/mol]": [[449, 92], [1021, 109], [1243, 71], [2996, 173], [3036, 73]], "atoms_Å": "Ga 0.000 0.000 0.000; Cl 0.523 0.284 2.033; Cl -2.050 -0.072 -0.530; C 0.964 -0.369 -2.643; N 1.266 -0.175 -1.246; C 2.675 -0.132 -0.941; H -0.113 -0.392 -2.809; H 1.384 -1.314 -3.010; H 1.384 0.441 -3.254; H 3.170 -1.067 -1.232; H 2.836 0.017 0.127; H 3.170 0.688 -1.476"}}, {"species": "GaCl(NMe2)", "name": "chloro(dimethylamido)gallium", "formula": "C2H6ClGaN", "spin": "doublet", "⟨S²⟩_in_ωB97M-V": 0.753, "starts_relaxed": {"by the learned potential": 24, "by DFT, until clearly higher": 1}, "in_PBE0-D3(BJ)": {"bonds_to_the_centre": [{"ligand": "Cl", "count": 1, "distances_Å": {"Ga–Cl": 2.17}, "bond_order": 0.99, "relaxed_force_constant_N_per_m": 198, "ligand's_intrinsic_charge_e": -0.33}, {"ligand": "NMe2", "count": 1, "distances_Å": {"Ga–N": 1.819}, "bond_order": 1.04, "relaxed_force_constant_N_per_m": 345, "ligand's_intrinsic_charge_e": -0.25}], "angles_degrees": {"Cl–Ga–N": [117]}, "centre's_charge_e": {"intrinsic": 0.58, "Bader": 1.07}, "centre's_intrinsic_spin_population": 0.77, "dipole_moment_D": 2.63, "highest_filled_level_eV": -6.45, "orbital_gap_eV": 3.15, "zero_point_energy_kJ_per_mol": 216.9, "entropy_at_298_K_J_per_mol_K": 370, "strongest_harmonic_infrared_bands_[cm⁻¹,km/mol]": [[382, 60], [1000, 106], [1237, 56], [2987, 190], [3024, 77]], "atoms_Å": "Ga 0.000 0.000 0.000; Cl -1.037 -0.752 1.752; C 0.955 2.440 -1.168; N 0.277 1.796 -0.073; C -0.161 2.699 0.963; H 0.310 3.180 -1.659; H 1.258 1.710 -1.921; H 1.858 2.964 -0.828; H 0.689 3.237 1.405; H -0.858 3.448 0.565; H -0.668 2.156 1.761"}}, {"species": "Cl", "name": "chlorine atom", "formula": "Cl", "smiles": "[Cl]", "spin": "doublet", "⟨S²⟩_in_ωB97M-V": 0.752}], "run_times": ["search over shapes, conformers and spins, with the learned potential OrbMol-v2, 2 runs (11 to 12 atoms): 26 to 36 s each on 4 vCPUs (AMD EPYC).", "PBE0-D3(BJ) relaxations and vibrations, in the DFT code, 3 runs (1 to 12 atoms): 5 to 170 s each on 4 vCPUs (AMD EPYC, Intel Xeon).", "single points in four functionals, with PBE0's charges and bond orders, in the DFT code, 3 runs (1 to 12 atoms): 7 to 106 s each on 4 vCPUs (AMD EPYC, Intel Xeon).", "CCSD(T) in a triple-zeta basis, and MP2 in a quadruple-zeta one, in the DFT code, 2 runs (11 to 12 atoms): 80 to 172 s each on 16 vCPUs (AMD EPYC).", "CCSD(T) in a triple-zeta basis, and MP2 in a quadruple-zeta one, in the DFT code (1 atoms): 4 s on 4 vCPUs (AMD EPYC).", "PBE0-D3(BJ) single points of the two unrelaxed fragments, in the DFT code (11 atoms): 7 s on 4 vCPUs (AMD EPYC)."]}